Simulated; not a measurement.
{"formula": "KCu2NbSe4", "space_group": "Ama2", "property": "point defect", "of": {"defect": "Nb vacancy"}, "method": {"name": "DD-RSH-CAM supercell at one k-point, with the atoms held where r²SCAN+rVV10 left them after a search in PBEsol, and corrected for its size", "program": "VASP 6.6.1, with our DFT code for the band gap and the permittivities, and pydefect 0.10.1 for the correction"}, "notes": ["Charges from +3 to −5 were calculated, in a supercell of 48 atoms whose images lie 9.5 Å apart. There, at one mean-value k-point, away from Γ, VASP relaxed 59 defect structures with PBEsol, and then, with r²SCAN+rVV10, the best at each charge that the defect held. A relaxation stops, often at its first step in the second functional, once it is predicted to gain under 4 meV more in the first or 8 meV in the second, and that gain is counted. One that runs out of steps may have up to 50 meV left. The size correction (after Kumagai and Oba) uses a static permittivity of 8.4 to 14.1 by axis.", "At a charge of −3 or above, the vacancy's holes can bond the anions around it in many ways. So further starting structures brought those anions together, or moved one towards the empty site. The most promising new structures, if any, were also relaxed in r²SCAN+rVV10, and count where it finds them clearly lower. A still lower one isn't ruled out.", "Each charge's spin was chosen at a k-point that splits degenerate levels, and in PBEsol unless another came close there, so a higher one may be the true one. Only the nearest neighbours are listed, so longer bonds may be left out.", "The remaining notes are on the crystal's structure and ground state.", "r²SCAN+rVV10 puts Cu's and Ag's filled d levels too high, so such a compound's gap is typically 0.6 to 1.1 eV too narrow, and can close."], "caution": "Some of these results are doubtful; see the notes after them.", "values": {"host_band_gap_eV": 2.73}, "structure": {"cell": {"a": 7.62, "b": 18.814, "c": 5.639}, "sites": [["K", "4b", 0.25, 0.1822, 0], ["Cu", "4a", 0, 0, 0.2634], ["Cu", "4b", 0.25, 0.3929, 0.2453], ["Nb", "4b", 0.25, 0.3895, 0.7454], ["Se", "4b", 0.25, 0.2868, 0.4904], ["Se", "4b", 0.25, 0.4972, 0.4972], ["Se", "8c", 0.0089, 0.1076, 0.4964]], "relaxed_in": "r²SCAN+rVV10", "starting_structure": "a measured one from the Crystallography Open Database"}, "ground_state": {"method": "r²SCAN+rVV10", "program": "our DFT code", "energy_above_hull_meV_per_atom": 0, "magnetic_order": "none"}, "notes_on_the_results": {"notes": ["VASP then ran DD-RSH-CAM on eight of the defect's structures and on the perfect cell, with the atoms held. Those are the states that were stable in r²SCAN or might become so, and the hybrid hasn't tested any other charge. The valence-band top is the perfect cell's highest level, moved by r²SCAN's step from its k-point to the true top, and the gap of 2.7 eV is DD-RSH-CAM's by our DFT code. DD-RSH-CAM's share of exact exchange falls from 100% at short range to 17% at long range, which is the inverse of the crystal's electronic permittivity, and is half way between at 0.4 Å. Where a band edge is made of d levels whose shell isn't full, DD-RSH-CAM's gap can be far too wide: by 1 to 3 eV in the monoxides from MnO to NiO (Liu et al., 2020, J. Phys.: Condens. Matter 32, 015502). In our tests it is 0.7 eV too wide in TiO₂, whose shell is empty, and in LiCoO₂, whose cobalt has no moment, it is 6.5 eV where HSE06 gives 4.2. In our tests DD-RSH-CAM gives Cu₂O its measured gap, but makes those of CuCl, CuBr and CuI 0.5 to 0.8 eV too wide.", "As the Fermi level rises through the gap, the defect's charge seems to go from +2 to +1, then 0, then −1, then −3. (+2/+1) isn't settled, and came out 0.38 eV above the valence-band top and 2.34 eV below the conduction-band bottom. (+1/0) isn't settled, and came out 1.17 eV above the valence-band top and 1.55 eV below the conduction-band bottom. (0/−1) isn't settled, and came out 1.65 eV above the valence-band top and 1.08 eV below the conduction-band bottom. (−1/−3) isn't settled: at a charge of −2, the search for a trapped hole found only one that has at most a quarter of its orbital on any one atom, and whose depth this method can't give. Such a carrier can still be a small polaron that one atom shares with its neighbours. By r²SCAN or r²SCAN+rVV10, with the self-interaction taken out, most that we examined had over two thirds of their orbital on seven atoms. Whatever that state's energy, the charges −1 and −3 cross 2.52 eV above the valence-band top and 0.20 eV below the conduction-band bottom. The charge of −1 may not be stable at all, since the state at a charge of −2 may lie lower.", "Counting from the valence-band top, the study from r²SCAN+rVV10's energies, in HSE06's gap of 2.2 eV, has (+1/0) at 0.55 eV; (0/−1) at 1.08 eV; (−1/−3) unsettled at 1.78 eV. That puts (+1/0) 1.67 eV and (0/−1) 1.13 eV below HSE06's conduction-band bottom. Not all of that study's levels are settled.", "At a charge of −3, its 4 nearest Se (at first 2.41 to 2.46 Å away) move by up to 0.4 Å outwards and 0.6 Å inwards, and its 4 nearest Cu (at first 2.82 Å away) move about 0.15 Å inwards, and two Se have formed a bond of 2.49 Å. At a charge of −1, one Se atom nearby moves 1.3 Å towards the site, and then has 2 Se at 2.42 Å and 1 Cu at 2.56 Å. At a charge of 0, with one unpaired electron and 85% of the atoms' spin on one Cu, one Se atom nearby moves 1.3 Å towards the site, and then has 2 Se at 2.41 Å and 1 Cu at 2.54 Å. At a charge of +1, with two unpaired electrons and 82% of the atoms' spin on two Cu, one Se atom nearby moves 1.3 Å towards the site, and then has 2 Se at 2.37 Å and 1 Cu at 2.61 Å, while one other Se atom moves 0.7 Å towards the site. At a charge of +2, with three unpaired electrons and 84% of the atoms' spin on three Cu, one Se atom nearby moves 1.3 Å towards the site, and then has 2 Se at 2.39 Å and 1 Cu at 2.47 Å.", "At a charge of 0, DD-RSH-CAM leaves a force of 1.4 eV/Å, net of any in the perfect cell, on an atom, so that state might gain up to some tenths of an eV by relaxing.", "The study in r²SCAN has these doubts, which the hybrid hasn't tested. With the Fermi level at the conduction-band bottom, Cu on Nb's site and a distant vacancy of Cu together cost 1.5 eV less, so there this vacancy may turn into such a pair."], "on_the_method": {"known_error": "This sort of defect wasn't checked systematically, but donors' levels deeper than 0.1 eV were 0.4 eV from measured ones on average, and anion vacancies' 0.2 eV."}}, "run_times": {"this_property": ["Our DFT code, r²SCAN DFPT permittivity and Born charges with their ground state (16 atoms, 48 k-points, further k-points of its own for the field's response): 5 s on one H100 GPU.", "Our DFT code, RPA@r²SCAN dielectric matrix at one q-point with its ground state (16 atoms, 3 k-points, 1,686 empty bands, 150 eV screening cutoff): 1.7 min on 16 vCPUs (Intel Xeon).", "Our DFT code, DD-RSH-CAM single point (16 atoms, 36 k-points): 4.3 min on 16 vCPUs (AMD EPYC).", "Our DFT code, DD-RSH-CAM's screened stand-in single point with band energies (16 atoms, 36 k-points, bands at 3 k-points): 6.0 min on 16 vCPUs (AMD EPYC).", "Our DFT code, r²SCAN single point, 2 runs (16 atoms): 21 s (24 k-points) and 43 s (120 k-points) on 4 vCPUs (AMD EPYC).", "Our DFT code, r²SCAN single point with band energies (16 atoms, 24 k-points, bands at 50 k-points): 20 s on 16 vCPUs (AMD EPYC).", "Our DFT code, r²SCAN single point with band energies (16 atoms, 24 k-points, bands at 18 k-points): 38 s on 4 vCPUs (AMD EPYC).", "Our DFT code, HSE06 single point with band energies (16 atoms, 36 k-points, bands at 3 k-points): 4.2 min on 16 vCPUs (AMD EPYC).", "Our DFT code, r²SCAN single point with band energies (16 atoms, 48 k-points, bands at 4 k-points): 33 s on 4 vCPUs (Intel Xeon).", "Our DFT code, r²SCAN DFPT Γ-point phonons, permittivity and Born charges with their ground state (16 atoms, 48 k-points, further k-points of its own for the field's response): 1.9 min on 16 vCPUs (AMD EPYC).", "Our DFT code, r²SCAN DFPT Γ-point phonons with their ground state (16 atoms, 162 k-points): 2.4 min on 16 vCPUs (AMD EPYC).", "pydefect, finite-size charge corrections, 79 runs: 2 to 4 s each on 4 vCPUs (AMD EPYC), summing to 4.0 min.", "Its runs, timed or not, include those on the perfect crystal, and the semilocal search for the defect's structures."]}}